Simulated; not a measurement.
{"formula": "Ba3AlS5", "space_group": "I4/mcm", "property": "magnetic moments under pressure", "method": {"name": "r²SCAN+rVV10, from cells of slightly less and more volume with the shape and atoms relaxed, at 0 K", "program": "dft", "known_error": "In our tests of r²SCAN on three strongly magnetic metals, the net moment's fall with pressure was within 12% of the measured one in two of them, but three times too small in YFe₂, and in 29 crystals whose d ln m/d ln V was 1 or more, another meta-GGA found no magnetic order in half, and typically differed by a factor of two in the rest."}, "notes": ["The remaining notes are on the crystal's structure and ground state.", "r²SCAN+rVV10 can give a metal moments that are too large, or that the real one lacks, and can choose the wrong order."], "caution": "Some of these results are doubtful; see the notes after them.", "values": {"log_moment_slope_with_log_volume": 0.08, "hydrostatic_bulk_modulus_GPa": 44.0}, "structure": {"cell": {"a": 8.384, "c": 13.736}, "sites": [["Ba", "4a", 0, 0, 0.25], ["Ba", "8h", 0.1606, 0.6606, 0], ["Al", "4b", 0, 0.5, 0.25], ["S", "4c", 0, 0, 0], ["S", "16l", 0.1481, 0.6481, 0.35]], "relaxed_in": "r²SCAN+rVV10", "starting_structure": "a calculated one from the Alexandria database"}, "ground_state": {"method": "r²SCAN+rVV10", "program": "dft", "energy_above_hull_meV_per_atom": 88, "magnetic_order": "ferromagnetic"}, "notes_on_the_results": {"notes": ["With 2% less and more volume (steps of 0.02 in ln V), and the shape and atoms relaxed, in the same magnetic order, the pressure changes by +0.92 and −0.84 GPa, which is a bulk modulus of 44.0 GPa. Each 1% of volume changes a by 0.40% and c by 0.21%.", "The integral of the spin density's size, which is 0.11 μB per atom, changes by −0.15% when squeezed and by +0.18% when stretched, so d ln m/d ln V is 0.08. The net moment changes by +0.001 and −0.001 μB per formula unit.", "Its elastic constants didn't settle whether the structure is mechanically stable, and these results are for it with its symmetry kept."]}, "run_times": {"this_property": ["r²SCAN+rVV10 relaxation in a fixed cell, 5 runs (18 atoms, 200 k-points, spin-polarised): from 31 s (1 step) to 70 s (3 steps) on 16 vCPUs (Intel Xeon), summing to 3.8 min."]}}